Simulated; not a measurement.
{"formula": "CsCl2F", "space_group": "P4/mmm", "property": "spin–orbit splittings at the band edges", "method": {"name": "r²SCAN with spin–orbit coupling", "program": "dft", "known_error": "In our tests on 11 semiconductors with no atom heavier than tellurium, r²SCAN's split-off energies were typically 5% under the measured ones (in Carrier and Wei, arXiv:cond-mat/0403409), while its gaps are usually too narrow, and its spin splittings have had only one test against measurement (Sakano et al., arXiv:1205.3005)."}, "notes": ["The bands, and so the gap, were made self-consistent with spin–orbit coupling, with no atom moved.", "The crystal has an inversion, which with time reversal keeps every level twofold, so no band's spins are split.", "The remaining notes are on the crystal's structure and ground state.", "The gap of a halide in r²SCAN+rVV10 is typically 25 to 35% too narrow, by our tests."], "values": {"r²SCAN_gap_without_the_coupling_eV": 2.89, "r²SCAN_gap_with_the_coupling_eV": 2.88, "valence_top_at": "R", "conduction_bottom_at": "Z", "valence_spin_splitting_meV": 0, "valence_spin_splitting_coefficient_α_eV_Å": 0, "conduction_spin_splitting_meV": 0, "conduction_spin_splitting_coefficient_α_eV_Å": 0}, "structure": {"cell": {"a": 4.143, "c": 6.868}, "sites": [["Cs", "1a", 0, 0, 0], ["Cl", "2h", 0.5, 0.5, 0.3489], ["F", "1c", 0.5, 0.5, 0]], "relaxed_in": "r²SCAN+rVV10", "starting_structure": "a calculated one, made by putting other elements into a structure from the Materials Project or the Crystallography Open Database and relaxing it with the learned potential PET-OMat"}, "ground_state": {"method": "r²SCAN+rVV10", "program": "dft", "energy_above_hull_meV_per_atom": 12, "magnetic_order": "none"}, "notes_on_the_results": {"notes": ["Without the coupling, neither edge is a threefold level that lies clear of the other bands, so no split-off energy is given."]}, "run_times": {"this_property": ["r²SCAN single point, 2 runs (4 atoms): 5 s (72 k-points) and 7 s (384 k-points) on 4 vCPUs (Intel Xeon).", "r²SCAN single point with band energies, 2 runs (4 atoms, 72 k-points): 5 s (bands at 22 k-points) and 8 s (bands at 65 k-points) on 4 vCPUs (Intel Xeon).", "r²SCAN+SOC single point with band energies (4 atoms, 72 k-points, with a search for the band edges over many further k-points): 6 s on 16 vCPUs (Intel Xeon).", "Together these used 3.3 vCPU-minutes."]}}